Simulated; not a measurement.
{"property": "XPS core-level shifts at a defect", "host": "monoclinic ZrO₂", "formula": "ZrO2", "space_group": "P2_1/c", "defect": "N on a site of O next to a vacancy of O", "symbol": "N_O–v_O(-1)", "charge": -1, "series": ["Core-level shifts of N in monoclinic ZrO₂", "Core-level shifts of the host's atoms around a guest on a site of O next to a vacancy of O in monoclinic ZrO₂"], "method": "Every value is calculated by DFT, and not measured, in the plane-wave PAW program VASP 6.6.1. The cell has 144 sites, on a lattice from r²SCAN in our DFT code, with one mean-value k-point, a cutoff of 410 eV and the PAW files N, O and Zr_sv. The start is the lowest state of this charge in an earlier search of many sites, shapes and spins, in r²SCAN and HSE06. Its relaxation is in the meta-GGA r²SCAN, as a closed shell. That state's bonds, charges and core levels are used to choose at most three atoms, within 5.5 Å of the defect. On that structure, r²SCAN, the screened hybrid HSE06 and the GGA PBEsol give each one's binding energy as the difference of two total energies (ΔSCF), without and with a whole core hole. Its electron leaves the cell, the valence electrons relax, and the atoms and the other core electrons are held. The hole has no spin, and there is no spin–orbit coupling. Such an energy holds a constant of the PAW file, so only its shift is given, from a reference in the same supercell. Our own code aligns each cell with the perfect one by its far atoms' core levels, and takes out the potential of a charged defect's images, as Kumagai and Oba's point charges (Phys. Rev. B 89, 195205) in the crystal's calculated static permittivity. Bader charges are from critic2, with the smooth valence density summed in the whole density's basins, so they can differ from all-electron ones. The warm-ups start from neutral atoms' density, which in a charged cell draws a harmless warning from VASP's mixer (BRMIX).", "definitions": "A positive shift is to a higher binding energy. It's that between two peaks of one sample, with one Fermi level, in the limit of few defects. A defect that moves the Fermi level also moves all the peaks together, which isn't counted. A charged defect's own potential is counted, with no screening by free carriers or by a nearby defect of the other sign. The initial-state part is from the Kohn–Sham core level in the ground state, and the screening part is the rest, which is negative where the electrons screen the hole better than at the reference. The final state is the one that an SCF with a closed shell reached, and there are no satellites, widths or intensities. Few atoms lie beside a dilute defect, so a shift doesn't show that its peak could be seen. A small v is a vacancy.", "lab_check": "This method missed its lab check, whose mark was a mean miss of 25%. On 36 shifts of a host's atom with one or two known bonds changed, r²SCAN's mean miss was 0.63 eV, or 56% of the measured shifts' mean size (59% in HSE06 and 52% in PBEsol). Of the 34 that were measured at 0.3 eV or more, it gave 33 the right sign and 1 almost no shift, but it gave the smaller shift of Si–H in silicon the wrong sign. All are lines of O, C, Si, Ge or As, so no metal's line was checked, and none was measured at a lone defect in a bulk crystal. They are of the same bond at a surface, at an interface or in a film, where its strain, screening and charge differ. Our shift was too large in 13 of the 14 where our defect was charged (mostly O–H), and too small in 15 of the 22 where it was neutral. On 6 shifts between two forms of a guest, mostly in heavily doped or implanted samples, r²SCAN's mean miss was 2.55 eV (89%), with every sign right. Most of that miss is from two shifts in SiO₂ between forms of opposite charge, which it made about 2.5 times too large.", "known_error": "In our tests in r²SCAN, a cell about twice as large moved 35 shifts at 16 charged defects by a mean 0.02 eV (1.5% of their mean size) and at most 0.08, and 12 shifts at 6 neutral ones by a mean 0.04 eV (6%) and at most 0.15, at a deep defect in silicon. A cutoff of 600 eV with harder PAW files for the light elements moved 20 shifts by a mean 0.01 eV (0.7%). Like atoms' core levels in the perfect cells differ by up to 0.04 eV, and mostly by under 0.01, so a shift of under 0.1 eV means little. Searching 61 defects again, with three times the random moves, found a lower state at 7 of their 183 stable charges (4%).", "lines": [{"line": "N 1s", "atom": "N1", "which": "the defect's own N", "neighbours_in_r²SCAN": "4 Zr at 2.10 to 2.23 Å and 2 O at 2.58 to 2.69 Å", "Bader_charge_in_r²SCAN_e": -1.72, "against": "the line of N_O(-1) in the same crystal", "shift_eV": {"r²SCAN": 0.07, "HSE06": 0.06, "PBEsol": 0.07}, "agreement_between_methods": "The three methods agree that it's within 0.1 eV of zero. They span 0.01 eV.", "parts_in_r²SCAN_eV": {"initial_state": 0.13, "screening": -0.06}, "alignment_and_images_included_in_r²SCAN_eV": -0.04, "reference_sites_in_r²SCAN": [{"neighbours": "4 Zr at 2.11 to 2.19 Å and 4 O at 2.59 to 2.72 Å", "Bader_charge_e": -1.68}]}, {"line": "Zr 3d", "atom": "Zr3", "which": "the Zr whose bonds the defect changes most, or one of several such, which is on or near a site of its own, 2.1 Å from the nearest part of the defect", "neighbours_in_r²SCAN": "5 O at 2.08 to 2.25 Å and 1 N at 2.14 Å", "Bader_charge_in_r²SCAN_e": 2.36, "against": "the line of Zr in the perfect crystal", "shift_eV": {"r²SCAN": -1.37, "HSE06": -1.48, "PBEsol": -1.23}, "agreement_between_methods": "The three methods agree on the sign. They span 0.25 eV, or 18% of their mean size.", "parts_in_r²SCAN_eV": {"initial_state": -0.77, "screening": -0.6}, "alignment_and_images_included_in_r²SCAN_eV": -0.19, "reference_sites_in_r²SCAN": [{"neighbours": "7 O at 2.05 to 2.27 Å", "Bader_charge_e": 2.66}]}, {"line": "O 1s", "atom": "O9", "which": "of the O at and around the defect, the one with the largest initial-state shift, which is on or near a site of its own, 2.6 Å from the nearest part of the defect", "neighbours_in_r²SCAN": "3 Zr at 2.03 to 2.17 Å and 1 N at 2.58 Å", "Bader_charge_in_r²SCAN_e": -1.3, "against": "the line of O on the same kind of site in the perfect crystal", "shift_eV": {"r²SCAN": -0.38, "HSE06": -0.41, "PBEsol": -0.35}, "shift_from_the_mean_line_of_all_its_sites_eV": {"r²SCAN": -0.61, "HSE06": -0.65, "PBEsol": -0.58}, "agreement_between_methods": "The three methods agree on the sign. They span 0.06 eV, or 16% of their mean size.", "parts_in_r²SCAN_eV": {"initial_state": -0.32, "screening": -0.06}, "alignment_and_images_included_in_r²SCAN_eV": -0.18, "reference_sites_in_r²SCAN": [{"share": 0.5, "neighbours": "4 Zr at 2.15 to 2.27 Å", "Bader_charge_e": -1.36, "shift_from_the_mean_eV": 0.22}, {"is_this_atom's": true, "share": 0.5, "neighbours": "3 Zr at 2.05 to 2.16 Å", "Bader_charge_e": -1.3, "shift_from_the_mean_eV": -0.22}]}], "structure_in_r²SCAN": {"shape": "One N lies on a 4-fold site of O, with 4 Zr at 2.10 to 2.23 Å and 2 O at 2.58 to 2.69 Å. A 4-fold site of O is empty, 2.52 Å from the N. The empty site of O is of kind 1 of 2, which has 4 Zr at 2.15 to 2.27 Å in the perfect crystal. The site of O that holds N is of kind 1 of 2, which has 4 Zr at 2.15 to 2.27 Å in the perfect crystal.", "largest_force_eV_per_Å": 0.03, "triplet_above_the_closed_shell_at_this_structure_and_k_point_eV": 1.26, "nearest_and_most_shifted_atoms": {"columns": "atom, x, y and z (Å from the defect's middle), Bader charge (e), and initial-state shift (eV; N 1s, O 1s and Zr 3d) from its own site in the perfect crystal, or for one of the defect's own atoms from its reference", "rows": ["N1 0.224 -1.236 0.095 -1.72 +0.13", "Zr2 0.918 0.156 1.502 +2.39 -0.97", "Zr3 -0.850 -0.274 -1.492 +2.36 -0.77", "Zr4 -1.289 -2.384 1.093 +2.60 -0.48", "Zr5 1.344 2.342 -1.091 +2.04 -0.60", "Zr6 1.315 -2.802 -1.060 +2.62 -0.30", "Zr7 -1.322 2.805 1.137 +2.49 -0.34", "O8 2.106 1.679 0.796 -1.32 -0.14", "O9 -2.152 -1.731 -0.785 -1.30 -0.32", "O10 -0.646 1.301 2.465 -1.38 -0.11", "O11 0.209 1.315 -2.686 -1.38 -0.03", "O12 0.705 -1.376 -2.551 -1.35 -0.16", "O13 0.251 3.896 0.140 -1.37 -0.09", "O14 -0.186 -1.376 2.794 -1.35 -0.19", "O15 -0.226 -4.005 -0.094 -1.36 -0.17", "O16 -2.601 0.871 -1.802 -1.31 -0.24", "O17 2.539 -4.366 -1.808 -1.31 -0.26"]}, "references": {"N_O(-1)": "One N lies on a 4-fold site of O, with 4 Zr at 2.11 to 2.19 Å and 4 O at 2.59 to 2.72 Å. The site of O that holds N is of kind 1 of 2, which has 4 Zr at 2.15 to 2.27 Å in the perfect crystal."}, "primitive_cell_Å": ["5.1534 0.0000 -0.0098", "0.0000 5.2249 0.0000", "-0.8617 0.0000 5.2606"], "supercell_matrix": [[-1, -2, -1], [1, -2, 1], [-2, 1, 1]], "nearest_image_Å": 12.5}, "run_times": ["r²SCAN relaxation in VASP, with core levels and a triplet's single point, 2 runs (143 to 144 atoms): 720 to 807 s each on 16 vCPUs (AMD EPYC, Intel Xeon).", "r²SCAN relaxation of the perfect cell in VASP, with core levels and Bader charges (144 atoms): 405 s on 16 vCPUs (AMD EPYC).", "r²SCAN single point in VASP, and its Bader charges in critic2, 3 runs (143 to 144 atoms): 221 to 312 s each on 16 vCPUs (AMD EPYC).", "r²SCAN single points without a core hole and with each, in VASP, from a semilocal warm-up, 4 runs (143 to 144 atoms): 501 to 912 s each on 16 vCPUs (AMD EPYC).", "HSE06 single point without a core hole, in VASP, from a semilocal warm-up, 3 runs (143 to 144 atoms): 1,224 to 1,479 s each on 16 vCPUs (AMD EPYC).", "HSE06 single point with a core hole, in VASP, from a semilocal warm-up, 7 runs (143 to 144 atoms): 850 to 1,271 s each on 16 vCPUs (AMD EPYC, Intel Xeon).", "PBEsol single points without a core hole and with each, in VASP, from a semilocal warm-up, 4 runs (143 to 144 atoms): 239 to 677 s each on 16 vCPUs (AMD EPYC, Intel Xeon).", "PBEsol single point without a core hole, in VASP, from a semilocal warm-up (144 atoms): 140 s on 16 vCPUs (AMD EPYC)."]}